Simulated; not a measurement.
{"formula": "TiMnAu4", "space_group": "P4/mmm", "property": "magnetocrystalline anisotropy and orbital moments", "method": {"name": "r²SCAN with spin–orbit coupling, in the projected form, by second variation, summed by tetrahedra", "program": "dft", "known_error": "On 20 ferromagnetic metals in our tests, given their measured structures and orders, it had the measured easy direction for 16 and the anisotropy constant within a factor of two for 10, but another order can reverse its sign. r²SCAN has no unique form for spins that can tilt. On 60 random magnets with small cells, in the DFT code but with smearing, older PAW data and coarser k-meshes, the spin–orbit part in its multicollinear form, which we trust less, differed from the projected form's by a median of 21%, and had the other sign for 6. In the projected form, second variation came within 10% of self-consistent runs for 56 of the 58 of those that had both."}, "notes": ["The anisotropy field is 2K/M, the magnetic hardness is √(K/μ₀M²), and the bound on the energy product is for a coercivity as large as that field.", "With so heavy an element, second variation can be a third off a self-consistent result.", "The anisotropy is for 0 K, and includes the dipolar energy. We haven't tested the orbital moments against measurements.", "An element's sites are numbered as they come in the structure.", "The remaining notes are on the crystal's structure and ground state.", "r²SCAN can give a metal moments that are too large, or that the real one lacks, and can choose the wrong order."], "structure": {"cell": {"a": 3.417, "c": 8.679}, "sites": [["Ti", "1a", 0, 0, 0], ["Mn", "1d", 0.5, 0.5, 0.5], ["Au", "2g", 0, 0, 0.3382], ["Au", "2h", 0.5, 0.5, 0.1641]], "relaxed_in": "r²SCAN", "starting_structure": "a calculated one from the Alexandria database"}, "values": {"anisotropy_constant_MJ_per_m3": 4.86, "anisotropy_energy_meV_per_magnetic_atom": 3.1, "easy_axis": "c", "direction_is_clear_of_the_k_point_error": true, "anisotropy_field_T": 32, "magnetic_hardness_parameter": 6.48, "bound_on_the_energy_product_kJ_per_m3": 29, "spin_magnetisation_T": 0.38, "orbital_moments_μB": {"spins along c": {"Ti": 0.084, "Mn": 0.007, "Au1": 0.016}, "spins along a": {"Ti": -0.005, "Mn": 0.011, "Au1": 0.022}}}, "ground_state": {"method": "r²SCAN", "program": "dft", "energy_above_hull_meV_per_atom": 16, "magnetic_order": "ferrimagnetic"}, "notes_on_the_results": {"notes": ["Spin–orbit coupling is added to the collinear state by second variation. In r²SCAN the spin moments within atomic spheres are Ti −0.74, Mn 4.21, Au1 0.05 μB. The magnetic atoms are taken to be those of Mn.", "The easy axis is c. Spins at right angles to it, along a, cost 3.08 meV per magnetic atom more, so K = 4.86 MJ/m³, to within about 0.11 from the k-points and how they are summed.", "In meV per magnetic atom, the energy along a less that along c is made of +3.16 from spin–orbit coupling in second variation with smearing, +0.05 from removing the smearing and −0.13 from the dipolar fields between the atoms (without a sample's shape). Half the change in each element's spin–orbit energy is Ti −0.26, Mn +0.35, Au +3.00. That splits what two elements cause together equally between them, and would add up to the first part if second order were exact.", "Orbital moments are means over a site's atoms, projected on orthogonalised (Löwdin) atomic orbitals, in second variation, and positive where parallel to the atom's spin.", "The dipolar part is summed over the spin density of the run without spin–orbit coupling. It leaves out each atom's field on itself, taking an atom to be all the points that lie nearest to it.", "In its projected form, r²SCAN sees the spin density only along the direction that is being tested, so a tilt of the spins away from that direction has no exchange field.", "The finest k-mesh has 3,456 points. The directions' energies are summed on it by tetrahedra, which have no smearing but converge more slowly with the k-mesh. The density, the spin and orbital moments and the elements' shares have a Gaussian smearing of 0.1 eV. The PAW data and the cutoff, of 528 eV, are the defaults of the DFT code."]}, "run_times": {"this_property": ["r²SCAN single point (6 atoms, 432 k-points, spin-polarised): 17 s on 4 vCPUs (Intel Xeon).", "NumPy and SciPy, dipolar sum over the spin density: 3 s on 4 vCPUs (Intel Xeon).", "r²SCAN single point with force-theorem magnetic anisotropy, continued from the converged state (6 atoms, 432 k-points, 3,456-point k-mesh for the non-self-consistent bands, spin-polarised): 2.3 min on 4 vCPUs (Intel Xeon).", "Together these used 11 vCPU-minutes."]}}